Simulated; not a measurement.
{"material": "amorphous SiO₂/largely crystalline HfO₂ with an oxide layer of 50% Nb and 50% Tb", "family": "dipole layers between amorphous silica and largely crystalline hafnia", "design": {"dopant": "Nb", "codopant": "Tb", "share": 50}, "added_cations_1e14_per_cm2": {"Nb": 3.63, "Tb": 3.63}, "method": "Learned potentials made this structure. NEP89 quenched the two films, and PET-MAD relaxed them, and then, with every mass set to 25 u, melted the middle of the stack at 5000 K, held it at 3200 K for 4.5 ps, cooled it to 1400 K in 9 ps and then to 100 K, and relaxed it. r²SCAN in our DFT code at 500 eV (PAW, Γ point, dipole correction) then relaxed it for up to 12 steps, towards 0.12 eV/Å. Atoms tagged 0 stayed where the potentials put them, and those tagged 2 moved as one body. The undoped stacks' and crystalline oxides' values were calculated beforehand in our DFT code, with the same PAW files. A threshold shift is the vacuum step of a blank, which is the same stack with a layer of HfO₂, less this stack's. The learned potential is poor for open 4f shells, so it melted Y in place of Tb, and only the DFT relaxation tells the two apart. There Tb is trivalent, with its 4f electrons held in the core, so their levels are left out of the gap.", "check_against_measurements": "This method missed its check: for six elements, differences between mean shifts were 0.32 V off, where 0.25 was allowed and predicting no change gives 0.44. That supports a large change's direction, and not its size. The other quantities are unchecked. No measured shift was compared for Nb. No measured shift was compared for Tb.", "limits": "There is no silicon channel, gate metal or fixed charge, and the layer was put at the interface by hand. The potentials have no explicit long-range electrostatics. PET-MAD's energies favour large dipoles more than r²SCAN's do, so it probably exaggerates differences between layers. The slab's free faces can set its gap. The melt's height is fixed by an assumed volume for each oxide, which the added thickness mostly repeats.", "note": "This is one small glass. Its step scatters from glass to glass by 0.6 to 1.2 V, depending on the layer, so only the mean of many is a prediction. A state's shares are as our DFT code divides it among the atoms, and another division would give other shares.", "caution": "Some of these results are doubtful; see the notes after them.", "zero_of_the_shifts": "The blank only adds HfO₂ to HfO₂, which should shift nothing, yet its vacuum step lies 0.26 ± 0.05 V from that of the stack with no layer, for an unknown cause. So the zero of these shifts is unsure by about that much, and those from the blank were mostly more negative than the measured ones. This layer's mean shift is negative from the blank and positive from the stack with no layer, so the calculation doesn't show which way it moves a threshold.", "threshold_shift_of_all_cells_V": {"mean": -0.138, "standard_error": 0.072, "cells": 128, "mean_from_the_stack_with_no_layer": 0.127}, "r2SCAN": {"vacuum_step_hafnia_less_silica_eV": -1.803, "slab_gap_eV": 3.248, "highest_filled_state_shares": {"Si": 0.03, "O": 0.94, "Hf": 0.0, "Tb": 0.02, "Nb": 0.02}, "lowest_empty_state_shares": {"Si": 0.01, "O": 0.36, "Hf": 0.1, "Tb": 0.01, "Nb": 0.52}, "threshold_shift_V": -0.063, "largest_force_left_eV_per_angstrom": 0.115, "dopants": {"Nb": {"effective_coordination_number": 4.76, "oxygen_bond_angstrom": 1.924, "share_of_its_oxygens_on_Si": 0.44, "share_of_its_oxygens_on_Hf": 0.28}, "Tb": {"effective_coordination_number": 4.86, "oxygen_bond_angstrom": 2.249, "share_of_its_oxygens_on_Si": 0.42, "share_of_its_oxygens_on_Hf": 0.47}}, "Si_O_Si_bridges": 41, "oxygens_on_one_Si": 14, "O_O_bonds": 0}, "structure_from_the_learned_potentials": {"cell_angstrom": [10.5, 10.5, 30.0], "elements": "Si O O O O Si O Si O O O O O O O O Si O O O O Si Si O Si Si Si Si O O O O O O O O O Si O O O Si Si O O O Si O Si Si Si Si O O Si O O O O O O O Si Si O O Si Si O Si O O O O O O O Hf O O O O O O Hf Hf Hf Hf Hf Hf Hf O O Hf Hf Hf Hf Hf Hf Hf Hf Hf Hf O O O O O Hf O O O Hf O O Hf O O O O O O O O O O O O O Hf O O Hf O O O O O Hf O O O O O Tb O O O Nb Nb O O Tb Nb O O Tb O O Nb O Tb O O O O O O", "tags": "000001100110010111111111100010001000000110111110011101001001010011111110221112121112121112222121111112212212211121221112221222122211222211122112111111111111111111111111", "positions_angstrom": [[9.438, 1.567, 7.529], [3.667, 6.087, 7.688], [10.252, 8.343, 5.908], [7.912, 2.169, 7.682], [0.241, 3.894, 8.81], [7.13, 8.555, 11.009], [6.726, 6.504, 17.996], [0.986, 3.529, 7.436], [6.335, 0.138, 7.443], [4.968, 6.132, 12.747], [1.488, 9.794, 12.495], [3.45, 8.221, 9.211], [4.907, 9.695, 5.551], [0.222, 2.105, 11.357], [9.073, 8.654, 8.408], [0.782, 6.585, 13.309], [1.275, 5.48, 12.277], [6.437, 9.958, 10.62], [0.213, 5.338, 11.078], [0.689, 1.481, 13.843], [2.153, 10.096, 10.042], [4.039, 6.783, 11.462], [3.103, 3.494, 17.13], [2.722, 5.823, 11.597], [9.903, 4.82, 9.821], [6.342, 1.71, 7.798], [2.511, 9.424, 8.621], [1.383, 8.343, 6.112], [8.296, 1.171, 10.682], [2.467, 2.821, 7.559], [5.47, 8.047, 7.492], [5.261, 2.635, 6.982], [4.209, 3.701, 15.942], [9.355, 0.16, 6.748], [1.267, 4.969, 6.762], [10.402, 2.577, 6.673], [9.43, 6.233, 9.148], [3.481, 10.419, 5.963], [10.253, 1.352, 8.923], [3.692, 0.6, 11.926], [4.802, 6.499, 10.02], [2.72, 5.62, 6.442], [1.18, 10.43, 13.944], [5.644, 10.257, 19.153], [6.0, 1.784, 9.376], [0.025, 9.486, 14.631], [0.275, 2.691, 12.865], [7.583, 8.795, 6.163], [6.082, 9.27, 6.628], [6.688, 1.062, 10.654], [2.79, 9.789, 11.543], [8.7, 7.613, 9.543], [2.229, 6.995, 5.678], [6.054, 1.755, 11.948], [9.071, 9.065, 6.819], [2.196, 9.582, 5.393], [9.25, 3.123, 13.26], [1.453, 8.596, 7.718], [3.56, 4.339, 5.775], [7.066, 7.518, 9.704], [3.37, 10.364, 7.603], [8.799, 8.428, 10.98], [4.518, 7.212, 8.5], [3.714, 2.834, 6.462], [5.048, 0.946, 14.205], [8.868, 3.613, 10.213], [4.677, 1.567, 12.8], [8.603, 4.086, 14.374], [1.287, 3.956, 12.94], [9.549, 2.084, 10.261], [2.434, 10.37, 14.894], [3.457, 1.497, 5.532], [0.318, 9.819, 22.581], [3.822, 2.045, 22.789], [9.387, 2.537, 17.306], [2.153, 7.844, 16.806], [2.152, 9.93, 18.826], [7.321, 0.573, 24.169], [5.517, 3.319, 20.924], [7.317, 9.818, 22.582], [7.26, 3.567, 19.057], [5.486, 5.87, 20.462], [2.085, 3.411, 20.896], [5.569, 6.98, 24.6], [7.183, 4.903, 20.554], [3.82, 0.571, 24.168], [9.029, 2.301, 19.309], [7.257, 9.626, 20.453], [1.952, 7.556, 18.755], [2.069, 8.41, 23.065], [9.07, 3.163, 23.085], [9.068, 4.537, 24.554], [2.07, 1.723, 24.605], [8.909, 6.975, 18.348], [5.569, 8.41, 23.065], [0.464, 9.667, 20.468], [1.918, 1.781, 19.563], [5.77, 1.881, 19.337], [5.839, 8.4, 17.862], [3.867, 4.752, 20.46], [3.75, 9.786, 20.355], [7.318, 5.829, 24.179], [3.818, 5.83, 24.179], [5.545, 8.726, 21.031], [9.068, 6.978, 24.6], [5.568, 9.784, 24.532], [7.724, 8.704, 18.685], [2.067, 4.537, 24.554], [5.57, 3.161, 23.086], [1.99, 0.501, 21.06], [5.756, 5.59, 15.094], [8.141, 10.337, 15.824], [0.319, 5.829, 24.178], [9.602, 7.51, 16.446], [3.817, 4.569, 22.6], [0.32, 0.573, 24.168], [3.85, 4.077, 18.515], [3.912, 1.354, 19.848], [5.211, 9.745, 16.564], [0.318, 4.571, 22.598], [5.569, 4.538, 24.553], [7.32, 4.571, 22.599], [2.137, 8.442, 20.886], [0.319, 2.048, 22.789], [9.072, 9.782, 24.533], [2.068, 6.979, 24.598], [0.075, 8.231, 19.034], [3.819, 7.293, 22.783], [0.318, 7.292, 22.781], [9.069, 8.408, 23.065], [8.94, 5.943, 20.192], [9.159, 3.469, 20.948], [2.071, 3.162, 23.085], [9.07, 1.722, 24.607], [7.319, 7.292, 22.782], [7.321, 2.047, 22.79], [7.584, 1.094, 20.051], [5.848, 2.225, 17.438], [0.379, 4.897, 20.381], [5.572, 1.722, 24.607], [2.07, 9.784, 24.533], [2.19, 5.907, 20.138], [9.08, 8.924, 21.011], [3.814, 9.818, 22.58], [6.452, 4.457, 16.974], [7.922, 5.38, 13.654], [6.413, 8.067, 12.351], [1.75, 4.345, 16.712], [6.8, 6.919, 13.871], [8.873, 8.776, 15.229], [6.882, 7.878, 15.499], [7.489, 3.332, 15.29], [6.434, 1.096, 15.705], [4.318, 4.712, 14.146], [2.612, 1.971, 17.516], [10.422, 0.891, 19.547], [1.071, 6.56, 15.36], [3.596, 8.357, 11.752], [9.958, 4.589, 15.26], [10.282, 4.154, 17.142], [0.415, 3.394, 19.034], [3.082, 10.059, 16.794], [4.033, 8.166, 18.787], [2.886, 5.632, 14.555], [8.515, 7.883, 13.655], [8.682, 5.096, 17.433], [4.154, 3.122, 13.089], [0.346, 5.84, 18.351]]}, "structure_after_r2SCAN": {"cell_angstrom": [10.5, 10.5, 30.0], "elements": "Si O O O O Si O Si O O O O O O O O Si O O O O Si Si O Si Si Si Si O O O O O O O O O Si O O O Si Si O O O Si O Si Si Si Si O O Si O O O O O O O Si Si O O Si Si O Si O O O O O O O Hf O O O O O O Hf Hf Hf Hf Hf Hf Hf O O Hf Hf Hf Hf Hf Hf Hf Hf Hf Hf O O O O O Hf O O O Hf O O Hf O O O O O O O O O O O O O Hf O O Hf O O O O O Hf O O O O O Tb O O O Nb Nb O O Tb Nb O O Tb O O Nb O Tb O O O O O O", "tags": "000001100110010111111111100010001000000110111110011101001001010011111110221112121112121112222121111112212212211121221112221222122211222211122112111111111111111111111111", "positions_angstrom": [[9.438, 1.567, 7.529], [3.667, 6.087, 7.688], [10.252, 8.343, 5.908], [7.912, 2.169, 7.682], [0.241, 3.894, 8.81], [7.152, 8.532, 11.015], [6.769, 6.419, 17.931], [0.986, 3.529, 7.436], [6.335, 0.138, 7.443], [5.025, 6.0, 12.722], [1.52, 9.637, 12.495], [3.45, 8.221, 9.211], [4.907, 9.695, 5.551], [0.251, 2.015, 11.365], [9.073, 8.654, 8.408], [0.872, 6.489, 13.374], [1.308, 5.405, 12.295], [6.442, 9.931, 10.649], [0.25, 5.347, 11.083], [0.896, 1.36, 13.83], [2.17, 10.069, 10.06], [4.073, 6.689, 11.465], [3.164, 3.371, 17.207], [2.764, 5.723, 11.626], [9.922, 4.822, 9.835], [6.342, 1.71, 7.798], [2.511, 9.424, 8.621], [1.383, 8.343, 6.112], [8.296, 1.163, 10.686], [2.467, 2.821, 7.559], [5.47, 8.047, 7.492], [5.261, 2.635, 6.982], [4.278, 3.605, 16.036], [9.355, 0.16, 6.748], [1.267, 4.969, 6.762], [10.402, 2.577, 6.673], [9.43, 6.233, 9.148], [3.481, 10.419, 5.963], [10.253, 1.352, 8.923], [3.712, 0.489, 11.975], [4.804, 6.464, 10.002], [2.72, 5.62, 6.442], [1.227, 10.264, 13.949], [5.701, 10.113, 19.285], [6.003, 1.762, 9.383], [-0.01, 9.392, 14.58], [0.357, 2.549, 12.887], [7.583, 8.795, 6.163], [6.082, 9.27, 6.628], [6.69, 1.038, 10.66], [2.82, 9.687, 11.544], [8.707, 7.612, 9.539], [2.229, 6.995, 5.678], [6.047, 1.694, 11.972], [9.071, 9.065, 6.819], [2.196, 9.582, 5.393], [9.334, 2.865, 13.379], [1.453, 8.596, 7.718], [3.56, 4.339, 5.775], [7.074, 7.51, 9.704], [3.37, 10.364, 7.603], [8.816, 8.429, 10.973], [4.518, 7.212, 8.5], [3.714, 2.834, 6.462], [5.087, 0.802, 14.243], [8.915, 3.603, 10.268], [4.698, 1.447, 12.85], [8.663, 3.88, 14.432], [1.29, 3.876, 12.942], [9.566, 2.061, 10.28], [2.442, 10.099, 14.949], [3.457, 1.497, 5.532], [0.382, 9.683, 22.703], [3.886, 1.909, 22.911], [9.485, 2.372, 17.411], [2.19, 7.696, 16.922], [2.185, 9.774, 18.941], [7.385, 0.436, 24.292], [5.581, 3.161, 21.044], [7.381, 9.682, 22.705], [7.313, 3.408, 19.15], [5.573, 5.695, 20.52], [2.164, 3.26, 21.017], [5.633, 6.843, 24.723], [7.265, 4.715, 20.669], [3.884, 0.435, 24.29], [9.097, 2.169, 19.411], [7.33, 9.494, 20.588], [1.982, 7.414, 18.861], [2.133, 8.274, 23.187], [9.134, 3.027, 23.207], [9.132, 4.401, 24.676], [2.134, 1.586, 24.727], [8.974, 6.858, 18.409], [5.633, 8.273, 23.187], [0.516, 9.54, 20.579], [1.988, 1.659, 19.673], [5.831, 1.733, 19.433], [5.854, 8.265, 18.067], [3.929, 4.607, 20.568], [3.789, 9.648, 20.479], [7.382, 5.693, 24.302], [3.882, 5.694, 24.301], [5.612, 8.582, 21.15], [9.132, 6.842, 24.722], [5.632, 9.648, 24.654], [7.771, 8.528, 18.859], [2.131, 4.401, 24.676], [5.634, 3.025, 23.208], [2.061, 0.365, 21.167], [5.871, 5.404, 15.064], [8.167, 10.121, 15.796], [0.383, 5.692, 24.3], [9.624, 7.39, 16.508], [3.881, 4.433, 22.722], [0.384, 0.436, 24.29], [3.882, 3.939, 18.619], [3.969, 1.205, 19.941], [5.281, 9.541, 16.688], [0.382, 4.434, 22.721], [5.633, 4.401, 24.676], [7.384, 4.435, 22.721], [2.176, 8.308, 21.018], [0.383, 1.912, 22.912], [9.136, 9.646, 24.655], [2.132, 6.842, 24.721], [0.11, 8.102, 19.146], [3.883, 7.157, 22.906], [0.382, 7.156, 22.904], [9.133, 8.272, 23.188], [8.988, 5.791, 20.271], [9.196, 3.327, 21.067], [2.135, 3.025, 23.207], [9.134, 1.585, 24.729], [7.383, 7.156, 22.904], [7.385, 1.911, 22.913], [7.659, 0.945, 20.13], [5.891, 2.05, 17.537], [0.425, 4.786, 20.49], [5.636, 1.586, 24.73], [2.134, 9.648, 24.656], [2.248, 5.759, 20.266], [9.146, 8.79, 21.145], [3.878, 9.682, 22.702], [6.486, 4.307, 17.015], [7.98, 5.108, 13.621], [6.491, 7.987, 12.364], [1.806, 4.231, 16.797], [6.927, 6.729, 13.787], [8.9, 8.565, 15.19], [6.959, 7.733, 15.341], [7.565, 3.153, 15.392], [6.472, 0.91, 15.776], [4.397, 4.606, 14.157], [2.657, 1.853, 17.611], [10.493, 0.778, 19.686], [1.128, 6.367, 15.439], [3.642, 8.262, 11.754], [9.986, 4.438, 15.342], [10.341, 4.008, 17.231], [0.458, 3.291, 19.156], [3.115, 9.878, 16.874], [4.049, 8.017, 18.947], [2.97, 5.509, 14.619], [8.679, 7.56, 13.614], [8.75, 4.929, 17.578], [4.152, 2.986, 13.173], [0.418, 5.726, 18.445]]}, "notes_on_the_results": {"known_limit": "Where our DFT code holds a lanthanide's 4f shell in the core, it uses pslibrary's PAW files with an added f projector. That projector was set by agreement with VASP, so a repeat in VASP isn't wholly independent. "}, "run_times": ["melt and quench of 2 cells with the learned potential PET-MAD, 64 runs (168 atoms): 2,110 to 5,756 s each on 4 vCPUs (AMD EPYC, Intel Xeon).", "r²SCAN relaxation in our DFT code, 128 runs (168 atoms): 141 to 1,227 s each on 16 vCPUs (AMD EPYC, Intel Xeon).", "HSE06 single point in our DFT code, 4 runs (168 atoms): 643 to 1,823 s each on 16 vCPUs (AMD EPYC, Intel Xeon)."]}